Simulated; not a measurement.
{"formula": "Cu3(TeO3)2Cl2", "space_group": "C2/m", "property": "relaxed structure and formation energy", "method": {"name": "r²SCAN+rVV10", "program": "dft", "known_error": "On layered crystals in our tests, it missed measured formation enthalpies by 0.08 eV per atom and volumes by 1.9% on average. Its competing phases and elements may have used any of our builds. Put on one zero, their energies agreed within 0.13 meV per atom in nine of ten, but about one magnetic run in fifty ended in another state."}, "notes": ["The values with spin–orbit coupling rest on a further run, with no atom moved and the spins started along c. All the others leave it out.", "The hull is built from a list of measured and predicted phases of these elements, in the same method. Most of those were relaxed by a learned potential and then loosely by DFT, which in a few left the potential's cell as it was.", "In our tests the cohesive energies of 22 transition metals missed by 0.4 eV per atom on average, and a compound carries its elements' errors in proportion.", "A label such as Cu1 counts that element's sites, in the structure's order.", "The formation energy is relative to fcc Cu, trigonal Te, Cl₂ molecules and O₂ molecules.", "Our list of phases has no other structure of this formula, so none was compared.", "r²SCAN binds monovalent Cu in oxides too weakly against divalent Cu and the metal, by about 0.1 eV for each Cu atom in our test against measurement. So it makes Cu₂O unstable against CuO and Cu, though the real one is stable. r²SCAN binds monovalent Cu in halides too weakly against divalent Cu and the metal, by 0.3 to 0.5 eV for each Cu atom in our tests against measurement. So it makes the real CuCl, CuBr and CuI unstable, and halides with less Cu too stable.", "Its gap is called direct or indirect in the zone of the magnetic cell, which is twice as large as the crystal's primitive cell and folds its bands.", "Without a U, the gap in r²SCAN+rVV10 of a compound with moments on an open d shell can be several times too narrow.", "r²SCAN+rVV10 can choose the wrong magnetic order, or give one to a crystal that really has none."], "values": {"formation_energy_eV_per_atom": -0.945, "energy_above_hull_meV_per_atom": 21, "cohesive_energy_eV_per_atom": 3.8, "band_gap_eV": 1.06, "gap_is_direct": false, "least_direct_gap_eV": 1.16, "density_g_per_cm3": 4.75, "volume_Å3_per_atom": 16.48, "magnetic_order": "antiferromagnetic", "kind_of_order_is_decided_in_this_method": true, "net_moment_μB_per_formula_unit": 0.0, "formation_energy_with_spin_orbit_eV_per_atom": -0.938, "band_gap_with_spin_orbit_eV": 1.05, "dimensions_of_bonding": 2, "is_polar": false, "nearest_neighbours_Å": {"Te–O": 1.84, "Cu–O": 1.9, "Cu–Cl": 2.28}, "neighbours": {"Cu1": "4 O at 1.94 Å [CuO₄ square, angles 78 to 102°]", "Cu2": "4 O (2 at 1.90, 1 at 2.07 and 1 at 2.12 Å) and 1 Cl at 2.28 Å", "Te": "3 O (1 at 1.84 and 2 at 1.92 Å) [distorted TeO₃ trigonal pyramid]", "Cl": "1 Cu at 2.28 Å", "O1": "1 Te at 1.84 Å and 2 Cu at 2.07 and 2.12 Å", "O2": "2 Cu at 1.90 and 1.94 Å and 1 Te at 1.92 Å"}, "shortest_distances_of_other_pairs_Å": {"Cu–Cu": 3.15}, "lowest_mixture_of_other_formulas": [{"formula": "Cu4Te5O12Cl4", "space_group": "P4/n", "share_of_atoms": 0.769, "formation_energy_eV_per_atom": -1.015, "structure_is_from": "the Materials Project"}, {"formula": "CuO", "space_group": "C2/c", "share_of_atoms": 0.185, "formation_energy_eV_per_atom": -0.803, "structure_is_from": "the Materials Project"}, {"formula": "CuCl2", "space_group": "C2/m", "share_of_atoms": 0.046, "formation_energy_eV_per_atom": -0.804, "structure_is_from": "the Materials Project"}], "energy_above_that_mixture_meV_per_atom": 21}, "structure": {"cell": {"a": 9.273, "b": 6.227, "c": 7.797, "beta": 107.84}, "sites": [["Cu", "2a", 0, 0, 0], ["Cu", "4i", 0.4138, 0, 0.1458], ["Te", "4i", 0.1634, 0, 0.7251], ["Cl", "4i", 0.2936, 0, 0.3614], ["O", "4i", 0.3621, 0, 0.8685], ["O", "8j", 0.0818, 0.1958, 0.8608]], "relaxed_in": "r²SCAN+rVV10", "before_relaxation": {"source": "a calculated one, made by putting other elements into a structure from the Materials Project or the Crystallography Open Database and relaxing it with the learned potential PET-OMat", "space_group": "C2/m", "cell": {"a": 9.712, "b": 6.292, "c": 8.214, "beta": 101.04}, "sites": [["Cu", "2a", 0, 0, 0], ["Cu", "4i", 0.392, 0, 0.1278], ["Te", "4i", 0.1887, 0, 0.7458], ["Cl", "4i", 0.288, 0, 0.3507], ["O", "4i", 0.3676, 0, 0.8787], ["O", "8j", 0.0928, 0.1942, 0.8716]]}}, "notes_on_the_results": {"notes": ["DFT reaches this structure both by itself and after a learned potential has taken the relaxation's first steps. No distortion of lower symmetry was looked for, except any that an order of spins or orbitals brings, so the crystal may be unstable against one.", "Through its 4 O, Cu1 shares edges with 2 Te, and corners with 4 Cu (Cu–O–Cu 131°). Through its 1 Cl and 4 O, Cu2 shares an edge with 1 Cu, and corners with 2 Cu (Cu–O–Cu 131°) and 4 Te. Through its 3 O, Te shares an edge with 1 Cu, and corners with 4 Cu.", "The strongest bonds, judged by their lengths, form layers, and the shortest contact between those is Te–Cl at 3.41 Å."]}, "run_times": {"relaxation_and_ground_state": ["The learned potential PET-MAD, first guess at the structure, which DFT may not use (13 atoms): 9 s on 4 vCPUs (Intel Xeon).", "r²SCAN+rVV10 single point, 5 runs (13 atoms): from 13 s (48 k-points, spin-polarised) to 46 s (240 k-points, spin-polarised) on 4 vCPUs, summing to 1.9 min.", "r²SCAN+rVV10 single point, 22 runs (spin-polarised, light settings): from 4 s (13 atoms, 100 k-points) to 54 s (26 atoms, 64 k-points) on 16 vCPUs, summing to 5.6 min.", "r²SCAN+rVV10 relaxation, 6 runs (spin-polarised): from 9 s (13 atoms, 48 k-points, 2 steps) to 89 s (13 atoms, 96 k-points, 9 steps) on 4 vCPUs, summing to 5.1 min.", "r²SCAN+rVV10 relaxation, 3 runs (spin-polarised): from 4 s (13 atoms, 192 k-points, 2 steps) to 7 s (26 atoms, 24 k-points, 11 steps) on one H100 GPU, summing to 14 s.", "r²SCAN+rVV10 relaxation, 2 runs (26 atoms, spin-polarised): 23 s (96 k-points, 2 steps) and 24 s (30 k-points, 4 steps) on 16 vCPUs (AMD EPYC).", "r²SCAN+rVV10 single point with band energies, 3 runs (26 atoms, spin-polarised): from 7 s (18 k-points, bands at 14 k-points) to 88 s (96 k-points, bands at 76 k-points) on 16 vCPUs, summing to 2.4 min.", "r²SCAN+rVV10+SOC single point with band energies (26 atoms, 18 k-points, bands at 14 k-points): 53 s on 16 vCPUs (Intel Xeon).", "Together these used 3.0 vCPU-hours and 14 s of an H100."]}}